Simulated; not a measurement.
{"series": "The residual resistivity of amorphous Ti–N–O with Ti:N about 4:1", "what_changes": "the share of O", "about": "These values are gathered from the members' own records, and the series may have further members that aren't given here. A pair of members is compared in the methods that have both. The methods disagree on it if two put it in opposite orders, each by more than any stated margin, and it's otherwise too close to tell if one is within that margin. Signs are counted likewise. A percentage is null where the mean size is within the margin. Agreement between methods doesn't show that they're right.", "quantities": [{"quantity": "the residual resistivity, in µΩ·cm", "methods_and_checks": ["The Kubo–Greenwood formula on plane-wave DFT in VASP, with our own extrapolation from an added scattering rate η to none, in three glasses of about 140 atoms that a learned potential quenched, with their atoms at rest after relaxations by a learned potential and then PBEsol. The cells' scatter leaves a value unsure by several per cent or more, in all the methods alike, so close members' order is unsure. We haven't tested the size of the glass's cell, or the speed of its quench. This method missed its lab check on glasses. r²SCAN (or PBEsol, for one with moments) was off by a factor of 1.5 on average, where our limit for passing is 1.35, against the measured resistivities of 14 amorphous alloys of transition metals with Si, Al or N. It was too low for 12 of them, and sevenfold too low for the richest in Si. It also put two of Ti with Si in the wrong order, among three pairs that differ only in composition. All were of two elements, only one had N, and none had Cu, Ru, Rh, Ir, B, C, O or two transition metals."], "members": [{"member": "10.0 at.% O", "note": "A glass began to crystallise in its first quench, and was cooled again faster.", "r²SCAN": 215.0, "PBEsol": 194.0, "LDA": 189.0}, {"member": "25.0 at.% O", "r²SCAN": 259.0, "PBEsol": 240.0, "LDA": 236.0}], "agreement": {"margin": 10.0, "all methods": {"on_each_member's_sign": {"agree": 2, "disagree": 0}, "on_each_pair's_order": {"agree": 1, "disagree": 0}}, "PBEsol against r²SCAN": {"on_each_member's_sign": {"agree": 2, "disagree": 0}, "on_each_pair's_order": {"agree": 1, "disagree": 0}, "mean_difference": -20.0, "mean_absolute_difference_as_percent_of_the_mean_size": 8.4, "mean_absolute_difference_in_changes_between_members_as_percent_of_their_mean_size": 4.5}, "LDA against r²SCAN": {"on_each_member's_sign": {"agree": 2, "disagree": 0}, "on_each_pair's_order": {"agree": 1, "disagree": 0}, "mean_difference": -24.5, "mean_absolute_difference_as_percent_of_the_mean_size": 10.3, "mean_absolute_difference_in_changes_between_members_as_percent_of_their_mean_size": 6.8}}}]}